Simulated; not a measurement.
{"formula": "TiPdZn", "space_group": "P-3m1", "property": "optical response and colour of a metal", "method": {"name": "r²SCAN", "program": "dft", "known_error": "In our tests on 21 metals, its reflectance near 633 nm missed the measured one by 4 percentage points in the median, but by 19 to 28 in copper, TiN and AuAl₂, and in an earlier test by 38 in VN."}, "notes": ["The spectrum is that of independent particles, without local fields or spin–orbit coupling. The free electrons' damping isn't calculated, but taken as 0.1 eV. The transitions between bands are smeared by 0.1 eV, and their lifetimes, which would smooth peaks and dips, are left out.", "A reflectance is a flat surface's at normal incidence, and the colour is that of its mirror reflection in daylight. They and ε are means over polarisations. The film is free-standing and has that mean ε, and the sunlight is AM1.5G. The sphere is far smaller than the wavelength, and a value for a range is a mean over photon energy.", "The lowest plasmon is taken as the first energy at which ε₁ rises through zero with an ε₂ under 2, or under 5 if that zero is sharp. The strongest peak of energy loss can lie far higher. Over 8 eV ε₁ often grazes zero, so the plasmon can be many eV wide, and another zero could have counted. Its energy hasn't been tested against measurement."], "caution": "The crystal's structure or ground state is in some doubt; see the notes after the results.", "values": {"unscreened_plasma_energy_of_free_electrons_eV": 2.78, "least_unscreened_plasma_energy_over_polarisations_eV": 2.7, "polarisation_of_plasmon_and_onset": "none, as they are those of the mean ε", "lowest_plasmon_eV": 13.51, "interband_onset_eV": null, "reflectance_percent": {"450 nm": 44, "550 nm": 56, "633 nm": 58, "650 nm": 58}, "permittivity_at_633_nm": {"ε1": -3.2, "ε2": 20}, "interband_ε2": {"0.5 eV": 90, "0.75 eV": 75, "1 eV": 49, "1.25 eV": 33, "1.5 eV": 25, "2 eV": 19, "3 eV": 9.0, "5 eV": 12}, "plasmonic_quality_−ε1/ε2_at_633_nm": 0.16, "colour_CIELAB": {"L*": 79, "a*": -4, "b*": 10, "C*": 11}, "sunlight_absorbed_by_an_opaque_piece_percent": 41, "daylight_through_a_10_nm_film_percent": 26, "width_of_hyperbolic_range_eV": 0.0, "absorption_of_a_small_sphere_in_water_um2_per_um3": {"400 to 700 nm": 20, "700 to 1350 nm": 5.0}, "mean_interband_ε2_from_800_to_2500_nm": 54}, "structure": {"cell": {"a": 4.415, "c": 5.353}, "sites": [["Ti", "2d", "1/3", "2/3", 0.2108], ["Pd", "2d", "1/3", "2/3", 0.727], ["Zn", "1a", 0, 0, 0], ["Zn", "1b", 0, 0, 0.5]], "relaxed_in": "r²SCAN", "starting_structure": "a calculated one from the Open Quantum Materials Database"}, "ground_state": {"method": "r²SCAN", "program": "dft", "energy_above_hull_meV_per_atom": 30, "magnetic_order": "none"}, "notes_on_the_results": {"notes": ["The free electrons' plasma energy is 2.78 eV (2.8 across c and 2.7 along c). The mean ε₁ first rises through zero at 0.25 eV, but with an ε₂ of 91 that is too damped to count as a plasmon. The lowest zero that is sharp, or has little loss, is the plasmon at 13.51 eV.", "Up to 8 eV, the mean ε₂ of the transitions between bands has local peaks of 98 at 0.6 eV and 15 at 4.4 eV. It is already over 1 at 0.3 eV, the lowest energy that is looked at, so no onset is given. A clear window, in which it stays under 1 just above the plasmon, is looked for only where the plasmon lies under 5 eV.", "At 633 nm, depending on the polarisation, it reflects 55% across c and 62% along c, a contrast of 6 points by the unrounded values.", "Between 0.5 and 5 eV, a small sphere of it in water absorbs with its most prominent peak at 2.80 eV, where its cross-section for each volume is 31 μm² per μm³ and ε is −3.2 + 7.8i for the polarisation that absorbs most. By 5 eV that cross-section has risen further, to 43. The sphere's plasmon needs ε₁ near −3.5 and a small ε₂.", "From 2.75 eV to 3.02 eV, ε₁ is negative for one polarisation and positive for another, and that is the widest of several such stretches. But to count as hyperbolic it has to be larger in size than ε₂ in both, and no such range is 0.05 eV wide. Within that stretch it comes nearest at 2.90 eV, where ε is 2.5 + 9.5i across c and −1.8 + 6.9i along c.", "The remaining notes are on the crystal's structure and ground state.", "The crystal lies 30 meV per atom above another structure of this formula, one built by analogy with a form of TiPtAl, in space group P6_3/mmc."]}, "run_times": {"this_property": ["r²SCAN single point with independent-particle optics (6 atoms, 800 k-points, 92 bands, k·p interpolation between the k-points): 70 s on 4 vCPUs (Intel Xeon)."]}}